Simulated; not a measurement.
{"step": "Ni(tmeda)* → Ni(CH3N(CH3)CH2CHN(CH3)CH3)* + H*", "abbreviations": {"tmeda": "tetramethylethylenediamine, C6H16N2"}, "face": "Ni(111)", "about": "Part of a network of reactions for the thermal atomic layer deposition of Ni on itself. The slab was cut from the crystal at rev-vdW-DF2's lattice (a = 3.497 Å), and is 6.1 Å thick, with its lowest 50% of atoms held. It's a magnet in rev-vdW-DF2, with up to 0.7 μB on an atom, and the learned potentials that proposed its structures take no spin. In rev-vdW-DF2's tests of this slab with Cl, CO and an adatom, a finer k-mesh than the energies' moved an energy of adsorption by up to 0.01 eV (0.8%), a wider cell (where the site was the same) by 0.007 eV (0.4%), and more held layers by 0.01 eV (0.6%), where the percentages are of those energies' mean size. r²SCAN+rVV10 makes the clean slab a stronger magnet than rev-vdW-DF2 does (0.81 μB an atom against 0.65), and can stand apart on it: counted from CH₄ and H₂, it puts a C atom 0.48 eV higher, against at most 0.13 on the pure metals without spin.", "method": "Plane-wave PAW DFT in our DFT code. rev-vdW-DF2 made the structures and vibrations, from starts that learned potentials proposed, and r²SCAN+rVV10, optB88-vdW and RPBE are single points on those structures. optB88-vdW is close kin to rev-vdW-DF2, so their agreement shows little, and RPBE has no dispersion, so it binds large fragments too weakly. A star marks what is adsorbed. Each fragment is alone in its cell on a clean face, where a film that grows is crowded and rough. Energies are electronic, with no zero-point energy unless they say so. The slab is Ni64, with its lowest 32 atoms held, in a cell of 0.85 nm² by 25 Å, with a dipole correction. Its k-mesh is 2×2 shifted for structures and 3×3 shifted for energies, which are extrapolated from a Gaussian smearing of 0.2 eV. Each energy had a search for lower electronic states. rev-vdW-DF2's also tested for a magnet, and the other methods have spin only where it found one. Wavenumbers are with the slab held still, so by the reduced mass the stretch of a bond to one of its atoms is too low, by up to about half where that atom is much the lighter. Reactants and products are each at their lowest found, and apart, from runs that aren't among those timed here. Atoms count as bonded within 1.22 times the sum of their covalent radii plus 0.1 Å, and hollows of different stacking aren't told apart.", "search": "The learned potential PET-MAD began 18 scans and 40 guesses with the bonds half made, and refined the lowest, which it also tried at 24 other places. Another learned potential climbed from 32 copies of the lowest tops. DFT tried 4 of the lowest paths, and a lower one may exist. Moves between sites and conformers are taken to be faster than the step. One calculator jumped between all these structures, which is the likely cause of any warning on its trajectory's energy.", "known_errors": ["Against 15 barriers of small molecules on Ru, Rh, Ir and NiAl, derived from measurements (three are those of functionals that match molecular beams, one of them RPBE), the mean absolute error was 0.41 eV (46% of the mean size) in rev-vdW-DF2, 0.50 (55%) in r²SCAN+rVV10, 0.35 (39%) in optB88-vdW and 0.16 (18%) in RPBE. On average rev-vdW-DF2 put the 7 from the gas 0.56 eV (77%) too low, the 5 splittings on the surface 0.29 eV (31%) too low and the 3 recombinations 0.28 eV (22%) too high. In rev-vdW-DF2, 29 differences between them of over 0.2 eV (0.87 on average) were 58% off, and 86% had the right sign. So rev-vdW-DF2 missed our pass mark (0.2 eV and 25%, with differences under 50% off and 85% right in sign). RPBE met it. Trends between faces are barely tested. No measured case had a halogen, a precursor or a large ligand, or was on Mo or a silicide.", "In all 26 whole reactions that were checked against tabulated enthalpies (of metal halides, carbonyls and RuO₄), all four methods put the way from the gaseous precursor to the film too far uphill, by a mean 1.6 to 1.9 eV a molecule (47% to 57% of the mean size). Their spread doesn't show this error, and how it's shared among the steps is unknown.", "A random 162 steps were searched again on PET-MAD alone, about three times as hard and from another seed. In rev-vdW-DF2 its top was over 0.1 eV lower (about 14% of a typical barrier) in 24, and that much higher in 11. Only 10 of the lower ones were converged saddles that lead to the products, and those were at most 0.5 eV lower.", "As a test of the program alone, VASP made r²SCAN+rVV10 single points on the same structures for 1099 steps of smaller fragments without spin. Its barriers differed from our DFT code's by a mean 0.004 eV (0.6% of their mean size), and by at most 0.03."], "outcome": "The top is a saddle that was converged on DFT's forces, with a negative curvature along its mode. DFT relaxations from its two sides gave the structures before and after it. Those could stop at 0.05 eV/Å, so either may be a shelf and no true minimum.", "top_above_the_reactants_eV": {"rev-vdW-DF2": 1.49, "r²SCAN+rVV10": 1.69, "optB88-vdW": 1.56, "RPBE": 1.35, "range": "0.34 eV, 22% of their mean size (0.20 eV without RPBE)"}, "reaction_energy_eV": {"rev-vdW-DF2": 0.45, "r²SCAN+rVV10": 0.65, "optB88-vdW": 0.51, "RPBE": 0.51, "range": "0.20 eV, 38% of their mean size (0.20 eV without RPBE)", "signs": "agree"}, "rates": {"about": "By transition-state theory, at kT/h over the highest in free energy of the top and the two sides, with no tunnelling, diffusion or count of equivalent paths. Where two fragments meet, a constant is per site, and is to be multiplied by both coverages. The adsorbate's atoms vibrate harmonically on a rigid slab, with imaginary modes and those under 50 cm⁻¹ raised to that, which understates the entropy of what is loosely bound.", "°C": [200, 300, 400], "forward": {"rev-vdW-DF2_zero_point_change_to_the_top_eV": -0.18, "rev-vdW-DF2_prefactor_over_the_top_at_300_°C_per_s": "3.4e+13", "log10_rate_constant_per_s": {"rev-vdW-DF2": [-0.6, 1.9, 3.7], "r²SCAN+rVV10": [-2.7, 0.2, 2.3], "optB88-vdW": [-1.4, 1.3, 3.2], "RPBE": [0.9, 3.2, 4.8], "range": [3.6, 3.0, 2.5], "range_without_RPBE": [2.1, 1.7, 1.4]}}, "backward": {"rev-vdW-DF2_zero_point_change_to_the_top_eV": 0.02, "rev-vdW-DF2_prefactor_over_the_top_at_300_°C_per_s": "1.1e+13", "log10_rate_constant_per_s": {"rev-vdW-DF2": [1.6, 3.6, 5.1], "r²SCAN+rVV10": [1.7, 3.7, 5.1], "optB88-vdW": [1.6, 3.6, 5.0], "RPBE": [3.8, 5.4, 6.6], "range": [2.2, 1.8, 1.6], "range_without_RPBE": [0.1, 0.1, 0.1]}}}, "in_rev-vdW-DF2": {"apart": {"Ni(tmeda)*": "Ni to 3 Ni", "Ni(CH3N(CH3)CH2CHN(CH3)CH3)*": "Ni to 3 Ni", "H*": "H to 3 Ni"}, "along_the_path": {"before": {"eV_against_the_top_on_the_structures_mesh": -1.49, "parting_C11–H13_Å": 1.1, "bonded": "Ni to 3 Ni"}, "top": {"eV_against_the_top_on_the_structures_mesh": 0.0, "parting_C11–H13_Å": 1.59, "bonded": "Ni to 3 Ni"}, "after": {"eV_against_the_top_on_the_structures_mesh": -0.7, "parting_C11–H13_Å": 2.77, "bonded": "Ni to 3 Ni; H to 1 Ni"}}, "at_the_top": {"bonds_to_the_slab_Å": {"Ni1–Ni(s)": [2.3, 2.31, 2.45]}, "own_bonds_Å": {"Ni1–N6": 1.95, "C2–N6": 1.47, "N6–C7": 1.47, "Ni1–C11": 1.95, "N6–C11": 1.45, "Ni1–H13": 1.5, "C11–C14": 1.53, "C14–N17": 1.46, "N17–C18": 1.46, "N17–C22": 1.46}, "bader_charge_e": 0.3, "bader_charges_e": {"Ni1": 0.25, "C2": 0.31, "N6": -0.98, "C7": 0.3, "C11": 0.22, "C14": 0.35, "N17": -0.95, "C18": 0.31, "C22": 0.34}, "work_function_eV": {"clean": 5.33, "with_it": 3.36}, "d_band_centre_of_the_bonded_atoms_when_clean_eV": -1.46, "moment_of_the_cell_μB": {"clean": 41.45, "with_it": 41.25}, "largest_move_of_a_slab_atom_Å": 0.05, "wavenumbers_cm-1": "806i 36 40 50 51 88 99 106 116 151 180 228 235 247 257 270 291 307 342 414 422 435 445 492 535 702 740 840 920 970 1004 1020 1031 1055 1079 1080 1100 1132 1140 1162 1177 1248 1259 1291 1330 1338 1383 1385 1407 1412 1420 1422 1425 1427 1433 1439 1441 1446 1457 1895 2789 2804 2845 2884 2888 2944 2945 2962 2982 2993 2994 2995 3007 3034 3052", "structure_Å": "Ni1 0.00 0.00 1.85; C2 1.71 -1.61 3.59; H3 0.95 -2.36 3.33; H4 2.01 -1.74 4.65; H5 2.58 -1.76 2.94; N6 1.18 -0.26 3.38; C7 2.18 0.79 3.60; H8 3.05 0.57 2.97; H9 2.50 0.81 4.66; H10 1.78 1.76 3.30; C11 -0.19 -0.03 3.79; H12 -0.61 -0.94 4.25; H13 -1.28 0.03 2.63; C14 -0.51 1.22 4.60; H15 0.26 1.32 5.39; H16 -1.47 1.04 5.14; N17 -0.56 2.45 3.82; C18 -1.91 2.75 3.36; H19 -1.89 3.61 2.68; H20 -2.60 2.98 4.21; H21 -2.33 1.90 2.80; C22 0.00 3.60 4.52; H23 0.03 4.46 3.82; H24 1.04 3.39 4.83; H25 -0.58 3.90 5.42; Ni(s) -0.04 -1.64 0.03; Ni(s) -1.31 0.50 0.01; Ni(s) 1.22 0.50 -0.04"}}, "run_times": ["a search for a fragment's poses with the learned potential PET-MAD (89 atoms): 557 s on 16 vCPUs (AMD EPYC).", "a search for a step's saddles with the learned potential PET-MAD (89 atoms): 1,340 s on 16 vCPUs (AMD EPYC).", "rev-vdW-DF2 search for a saddle and its ends in our DFT code, with the learned potential PET-MAD choosing the steps, 2 runs (89 atoms): 1,419 to 2,300 s each on 16 vCPUs (AMD EPYC).", "rev-vdW-DF2 relaxation of a slab in our DFT code (64 atoms): 78 s on 16 vCPUs (AMD EPYC).", "rev-vdW-DF2 single point on a slab in our DFT code, with a search for lower electronic states, 3 runs (64 to 89 atoms): 123 to 661 s each on 16 vCPUs (AMD EPYC, Intel Xeon).", "r²SCAN+rVV10 single point on a slab in our DFT code, with a search for lower electronic states, 2 runs (64 to 89 atoms): 540 to 859 s each on 16 vCPUs (AMD EPYC).", "optB88-vdW single point on a slab in our DFT code, with a search for lower electronic states, 2 runs (64 to 89 atoms): 229 to 463 s each on 16 vCPUs (AMD EPYC, Intel Xeon).", "RPBE single point on a slab in our DFT code, with a search for lower electronic states, 2 runs (64 to 89 atoms): 187 to 241 s each on 16 vCPUs (AMD EPYC, Intel Xeon).", "searches for saddles and their ends with a learned potential, and not DFT (89 atoms): 23 s on one shared H100.", "rev-vdW-DF2 force constants of an adsorbate by finite differences in our DFT code, 5 runs (89 atoms): 1,474 to 2,225 s each on 16 vCPUs (Intel Xeon)."]}